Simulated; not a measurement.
{"formula": "Li2CuAs", "space_group": "P6_3/mmc", "property": "relaxed structure and formation energy", "method": {"name": "r²SCAN", "program": "dft", "known_error": "On compounds other than oxides and halides in our tests, it missed measured formation enthalpies by 0.06 eV per atom and volumes by 1.6% on average. Its competing phases and elements may have used any of our builds. Put on one zero, their energies agreed within 0.13 meV per atom in nine of ten, but about one magnetic run in fifty ended in another state."}, "notes": ["A learned potential took the relaxation's first steps, and DFT finished it. No distortion of lower symmetry was looked for, except any that an order of spins or orbitals brings, so the crystal may be unstable against one.", "The hull is built from a list of measured and predicted phases of these elements, in the same method. Most of those were relaxed by a learned potential and then loosely by DFT, which in a few left the potential's cell as it was.", "In our tests the cohesive energies of 22 transition metals missed by 0.4 eV per atom on average, and a compound carries its elements' errors in proportion.", "The states at the Fermi level are averaged over about 0.1 eV.", "The formation energy is relative to bcc Li, fcc Cu and black As (not its usual form)."], "caution": "Some of these results are doubtful; see the notes after them.", "structure": {"cell": {"a": 4.153, "c": 7.927}, "sites": [["Li", "4f", "1/3", "2/3", 0.5861], ["Cu", "2b", 0, 0, 0.25], ["As", "2c", "1/3", "2/3", 0.25]], "relaxed_in": "r²SCAN", "before_relaxation": {"source": "a calculated one from the Materials Project", "space_group": "P6_3/mmc", "cell": {"a": 4.148, "c": 7.89}, "sites": [["Li", "4f", "1/3", "2/3", 0.5862], ["Cu", "2b", 0, 0, 0.25], ["As", "2c", "1/3", "2/3", 0.25]]}}, "values": {"formation_energy_eV_per_atom": -0.59, "energy_above_hull_meV_per_atom": 0, "cohesive_energy_eV_per_atom": 3.07, "band_gap_eV": 0.0, "states_at_fermi_level_per_eV_per_atom": 0.08, "unenhanced_sommerfeld_coefficient_mJ_per_K2_per_mol_of_atoms": 0.2, "density_g_per_cm3": 4.27, "volume_Å3_per_atom": 14.8, "magnetic_order": "none", "dimensions_of_bonding": 3, "is_polar": false, "nearest_neighbours_Å": {"Cu–As": 2.4, "Li–Li": 2.6}, "neighbours": {"Li": "4 Li (1 at 2.60 and 3 at 2.76 Å), 4 As (1 at 2.66 and 3 at 2.73 Å) and 3 Cu at 2.73 Å [LiAs₄ tetrahedron, angles 99 to 118°]", "Cu": "3 As at 2.40 Å and 6 Li at 2.73 Å", "As": "3 Cu at 2.40 Å and 8 Li (2 at 2.66 and 6 at 2.73 Å)"}, "shortest_distances_of_other_pairs_Å": {"Cu–Cu": 3.96}, "lowest_mixture_of_other_formulas": [{"formula": "Li3As", "space_group": "P6_3/mmc", "share_of_atoms": 0.5, "formation_energy_eV_per_atom": -0.823, "structure_is_from": "the Materials Project"}, {"formula": "LiCuAs", "space_group": "P4/nmm", "share_of_atoms": 0.375, "formation_energy_eV_per_atom": -0.436, "structure_is_from": "OQMD"}, {"formula": "Cu", "share_of_atoms": 0.125}], "energy_above_that_mixture_meV_per_atom": -15}, "notes_on_the_results": {"notes": ["Through its 4 As, Li shares a face with 1 Li, edges with 3 Li and 3 Cu, and corners with 19 Li (Li–As–Li 99 to 180°) and 6 Cu. Through its 3 As, Cu shares edges with 6 Li, and corners with 12 Li and 6 Cu (Cu–As–Cu 120°).", "Learned potentials relaxed some other structures of this formula and put them higher, and DFT didn't calculate them, so one may still be lower. The nearest are in space groups Cmcm and F-43m, and are estimated to lie about 25 and 40 meV per atom higher.", "The relaxed crystal is itself among the listed phases, one from the Materials Project, and the Materials Project or the COD lists a sample in its space group.", "No moments survive from a start with parallel spins.", "It has no gap, as the valence and conduction bands overlap, by at least 0.68 eV."]}, "run_times": {"relaxation_and_ground_state": ["r²SCAN single point, 4 runs (8 atoms): from 5 s (405 k-points, light settings) to 10 s (405 k-points, spin-polarised, light settings) on 4 vCPUs (Intel Xeon), summing to 29 s.", "r²SCAN relaxation (8 atoms, 405 k-points, 5 steps): 13 s on 4 vCPUs (Intel Xeon Platinum 8488C).", "r²SCAN single point with band energies, 4 runs (8 atoms, 500 k-points): from 4 s (bands at 24 k-points) to 27 s (bands at 168 k-points) on 4 vCPUs, summing to 54 s.", "Together these used 6.4 vCPU-minutes."]}}